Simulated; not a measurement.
{"formula": "Y2Pd4InAl", "space_group": "P-3m1", "property": "electric field gradients and quadrupole couplings", "method": {"name": "r²SCAN", "program": "our DFT code", "known_error": "In our tests on 74 crystals, 83 quadrupole couplings of various elements lay typically 10% from the measured ones, and within 25% four times in five, though small ones can be far off."}, "notes": ["The gradients are for atoms at rest. Vzz is the tensor's principal value of largest size. A coupling is the size of eQVzz/h, for the isotope's tabulated quadrupole moment Q (Stone, IAEA, INDC(NDS)-0833, 2021). A site's number counts its element's sites in the structure's order.", "Spin–orbit coupling is left out, which can move the gradients at and beside In. In our tests it moved some heavy elements' by next to nothing, and Bi's in Bi₂Se₃ by over half."], "caution": "Some of these results are doubtful; see the notes after them.", "values": {"sites": {"Y": {"Vzz_1e21_V_per_m2": -4.83, "asymmetry": 0.0}, "Pd1": {"Vzz_1e21_V_per_m2": null}, "Pd2": {"Vzz_1e21_V_per_m2": -2.45, "asymmetry": 0.0, "isotope": "105Pd", "quadrupole_coupling_size_MHz": 39.1, "highest_NQR_line_MHz": 11.7}, "In": {"Vzz_1e21_V_per_m2": 15.3, "asymmetry": 0.0, "isotope": "115In", "quadrupole_coupling_size_MHz": 286, "highest_NQR_line_MHz": 47.7}, "Al": {"Vzz_1e21_V_per_m2": 3.47, "asymmetry": 0.0, "Vzz_axis": "along c", "isotope": "27Al", "quadrupole_coupling_size_MHz": 12.3, "highest_NQR_line_MHz": 3.69}}}, "structure": {"cell": {"a": 4.455, "c": 9.07}, "sites": [["Y", "2d", "1/3", "2/3", 0.2537], ["Pd", "2d", "1/3", "2/3", 0.5762], ["Pd", "2d", "1/3", "2/3", 0.9101], ["In", "1a", 0, 0, 0], ["Al", "1b", 0, 0, 0.5]], "relaxed_in": "r²SCAN", "starting_structure": "a calculated one from the Open Quantum Materials Database"}, "ground_state": {"method": "r²SCAN", "program": "our DFT code", "energy_above_hull_meV_per_atom": 33, "magnetic_order": "none"}, "notes_on_the_results": {"notes": ["In 10²¹ V/m², Vzz comes out as +0.08 (asymmetry 0.00) at Pd1. That isn't given as a value, since it changes much with the k-points.", "By Löwdin's projections, Al's p orbital along the axis of Vzz holds 0.65 electrons, and the two across it 0.82 each on average. These counts move charge from anions to cations, so they compare only between sites with like neighbours, and to about 0.03 electron. In our tests an imbalance of under 0.2 electron followed the gradient poorly.", "The gradient at Pd2 is what is left of large parts that cancel. In our repeats of gradients over 0.3 × 10²¹ V/m² that passed our other checks, our DFT code's and VASP's sizes differed by over a quarter at 3 of 36 sites of Pd and 12 of 55 of Pt.", "At Y, Pd2 and In, a coarser mesh of k-points may change the gradient by up to a quarter, or by 0.04 × 10²¹ V/m² where it is small."]}, "run_times": {"this_property": ["Our DFT code, r²SCAN single point with electric field gradients, 2 runs (8 atoms): 9 s (1,372 k-points) and 16 s (2,916 k-points) on 16 vCPUs (AMD EPYC).", "Our DFT code, r²SCAN single point (8 atoms, 726 k-points): 29 s on 4 vCPUs (Intel Xeon).", "Together these used 8.6 vCPU-minutes."]}}